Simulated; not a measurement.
{"material": "amorphous SiO₂/largely crystalline HfO₂ with an oxide layer of 50% Ba and 50% Nb", "family": "dipole layers between amorphous silica and largely crystalline hafnia", "design": {"dopant": "Ba", "codopant": "Nb", "share": 50}, "added_cations_1e14_per_cm2": {"Ba": 3.63, "Nb": 3.63}, "method": "Learned potentials made this structure. NEP89 quenched the two films, and PET-MAD relaxed them, and then, with every mass set to 25 u, melted the middle of the stack at 5000 K, held it at 3200 K for 4.5 ps, cooled it to 1400 K in 9 ps and then to 100 K, and relaxed it. r²SCAN at 500 eV (PAW, Γ point, dipole correction) then relaxed it for up to 12 steps, towards 0.12 eV/Å. Atoms tagged 0 stayed where the potentials put them, and those tagged 2 moved as one body. The undoped stacks' and crystalline oxides' values were calculated beforehand in the DFT code, with the same PAW files. A threshold shift is the vacuum step of a blank, which is the same stack with a layer of HfO₂, less this stack's.", "check_against_measurements": "This method missed its check: for six elements, differences between mean shifts were 0.32 V off, where 0.25 was allowed and predicting no change gives 0.44. That supports a large change's direction, and not its size. The other quantities are unchecked. No measured shift was compared for Ba. No measured shift was compared for Nb.", "limits": "There is no silicon channel, gate metal or fixed charge, and the layer was put at the interface by hand. The potentials have no explicit long-range electrostatics. PET-MAD's energies favour large dipoles more than r²SCAN's do, so it probably exaggerates differences between layers. The slab's free faces can set its gap. The melt's height is fixed by an assumed volume for each oxide, which the added thickness mostly repeats.", "note": "This is one small glass. Its step scatters from glass to glass by 0.6 to 1.2 V, depending on the layer, so only the mean of many is a prediction. A state's shares are as the DFT code divides it among the atoms, and another division would give other shares.", "zero_of_the_shifts": "The blank only adds HfO₂ to HfO₂, which should shift nothing, yet its vacuum step lies 0.26 ± 0.05 V from that of the stack with no layer, for an unknown cause. So the zero of these shifts is unsure by about that much, and those from the blank were mostly more negative than the measured ones.", "threshold_shift_of_all_cells_V": {"mean": -0.804, "standard_error": 0.074, "cells": 128, "mean_from_the_stack_with_no_layer": -0.539}, "r2SCAN": {"vacuum_step_hafnia_less_silica_eV": -0.65, "slab_gap_eV": 3.766, "highest_filled_state_shares": {"O": 0.95, "Si": 0.01, "Hf": 0.02, "Ba": 0.01, "Nb": 0.01}, "lowest_empty_state_shares": {"O": 0.29, "Si": 0.0, "Hf": 0.07, "Ba": 0.0, "Nb": 0.63}, "threshold_shift_V": -0.733, "largest_force_left_eV_per_angstrom": 0.109, "dopants": {"Ba": {"effective_coordination_number": 5.04, "oxygen_bond_angstrom": 2.67, "share_of_its_oxygens_on_Si": 0.42, "share_of_its_oxygens_on_Hf": 0.53}, "Nb": {"effective_coordination_number": 5.05, "oxygen_bond_angstrom": 1.939, "share_of_its_oxygens_on_Si": 0.19, "share_of_its_oxygens_on_Hf": 0.71}}, "Si_O_Si_bridges": 43, "oxygens_on_one_Si": 10, "O_O_bonds": 0}, "structure_from_the_learned_potentials": {"cell_angstrom": [10.5, 10.5, 30.0], "elements": "O O O O O O O O Si O Si O O O Si O Si O O Si O Si O O Si Si Si O O O Si O O O Si O Si O O O Si O O O O O O O O Si Si Si Si O Si O O O O Si O O Si O Si O Si O O O Si Si Hf O O Hf Hf O O O O Hf O O O O O Hf O Hf O O O O Hf O O Hf O Hf O Hf O O O O O O Hf O O O O Hf Hf Hf O Hf O O Hf O O O Hf O Hf O O O Hf Hf O O Hf O Hf O O O Hf O Hf O Ba O O O Nb O Nb Ba Nb O Ba O O O O O O O O Ba Nb O", "tags": "0010101011011011001010000001111001010101011010001010001011110011101010112121222212122121111211212112121222112222121121221121221221221121111212111111111111111111111111", "positions_angstrom": [[5.346, 7.885, 5.597], [6.791, 5.822, 5.998], [6.622, 8.444, 16.44], [0.037, 2.566, 6.813], [7.316, 1.411, 16.581], [3.437, 4.273, 8.232], [9.913, 4.489, 9.756], [1.665, 0.792, 5.845], [7.076, 6.056, 11.362], [0.132, 3.268, 11.99], [1.586, 2.216, 6.607], [7.36, 5.105, 10.076], [3.28, 2.222, 13.744], [2.336, 8.826, 7.343], [8.179, 0.934, 9.538], [1.627, 3.09, 10.018], [7.77, 0.373, 6.446], [4.191, 5.452, 5.973], [7.124, 5.211, 12.712], [1.474, 7.513, 7.82], [5.416, 2.579, 12.148], [8.383, 5.905, 6.267], [7.542, 0.557, 8.041], [5.347, 9.317, 7.793], [9.937, 8.491, 6.057], [5.214, 8.133, 8.908], [2.143, 9.734, 5.982], [0.593, 5.883, 11.536], [6.908, 1.705, 10.206], [8.146, 7.329, 11.364], [5.375, 9.932, 12.427], [5.153, 6.782, 7.993], [8.458, 3.424, 8.132], [6.677, 2.237, 19.095], [2.932, 2.97, 9.047], [4.856, 0.274, 11.116], [5.375, 6.476, 6.396], [9.666, 5.22, 13.469], [8.534, 5.994, 7.892], [5.533, 6.55, 11.328], [9.028, 3.075, 6.634], [6.875, 9.426, 12.147], [9.589, 1.804, 9.913], [8.937, 9.77, 6.147], [2.933, 6.633, 11.644], [9.098, 7.178, 5.52], [3.725, 9.862, 5.541], [1.899, 6.135, 7.04], [8.538, 9.991, 10.262], [8.52, 4.809, 9.003], [7.609, 8.79, 10.841], [2.922, 4.879, 6.801], [5.168, 9.394, 6.165], [10.449, 7.977, 7.512], [0.08, 9.843, 16.247], [0.84, 8.941, 5.278], [6.626, 8.332, 9.657], [1.332, 0.609, 21.073], [4.396, 8.647, 12.566], [1.463, 7.167, 11.056], [6.382, 10.398, 5.732], [2.355, 1.893, 7.993], [4.242, 7.493, 11.426], [4.26, 2.423, 9.782], [0.509, 4.741, 12.695], [8.192, 1.866, 5.938], [5.381, 1.786, 10.751], [2.261, 3.598, 6.009], [1.526, 7.236, 9.418], [8.988, 4.465, 5.783], [0.02, 3.116, 10.353], [4.836, 2.006, 13.583], [3.82, 2.354, 24.297], [8.357, 3.53, 15.238], [2.53, 4.107, 24.667], [5.159, 7.386, 19.679], [1.154, 4.106, 23.197], [0.032, 9.357, 22.9], [7.812, 5.85, 22.706], [7.806, 9.351, 22.706], [1.233, 6.132, 18.885], [3.816, 9.354, 24.298], [1.351, 2.163, 19.054], [5.285, 5.855, 22.899], [4.97, 7.604, 24.718], [5.652, 2.875, 14.671], [2.558, 9.355, 22.714], [5.628, 4.086, 19.118], [6.653, 5.996, 19.208], [7.179, 6.421, 17.102], [8.628, 6.496, 15.551], [7.776, 7.603, 24.658], [6.638, 4.078, 21.006], [8.948, 9.627, 18.683], [1.153, 7.607, 23.199], [3.738, 8.738, 18.763], [2.525, 0.605, 24.668], [2.544, 9.248, 20.582], [9.159, 7.669, 20.538], [3.822, 5.854, 24.295], [6.624, 0.586, 21.036], [6.405, 4.106, 23.192], [4.28, 2.637, 19.688], [10.217, 7.607, 24.722], [4.972, 4.105, 24.719], [2.528, 7.607, 24.67], [9.211, 0.568, 20.791], [1.733, 4.087, 21.05], [9.065, 9.354, 24.29], [2.562, 5.858, 22.713], [0.034, 2.357, 22.901], [5.281, 9.357, 22.902], [4.161, 5.462, 19.676], [9.066, 2.356, 24.29], [5.34, 0.734, 19.395], [7.575, 10.029, 17.203], [4.968, 0.606, 24.721], [2.574, 2.24, 20.615], [7.775, 0.607, 24.655], [10.215, 0.606, 24.719], [10.486, 7.703, 18.81], [5.203, 0.094, 17.396], [7.778, 4.108, 24.668], [6.633, 7.632, 21.117], [6.398, 0.606, 23.189], [7.808, 2.364, 22.706], [7.97, 9.374, 20.572], [0.037, 5.858, 22.906], [10.219, 4.104, 24.721], [5.008, 3.505, 17.215], [1.151, 0.606, 23.197], [9.066, 5.854, 24.292], [1.083, 8.5, 11.842], [5.266, 0.405, 13.699], [6.4, 7.606, 23.189], [1.259, 7.6, 21.072], [2.391, 5.939, 20.556], [3.743, 7.603, 21.022], [3.784, 0.369, 20.564], [2.56, 2.352, 22.715], [8.128, 5.901, 20.594], [5.282, 2.357, 22.901], [8.117, 2.408, 20.533], [8.926, 6.517, 18.23], [1.583, 0.493, 12.788], [0.391, 8.35, 16.905], [6.427, 9.285, 19.158], [9.14, 4.216, 20.371], [0.074, 0.731, 19.228], [1.646, 4.87, 13.793], [8.015, 5.142, 14.412], [3.701, 4.676, 15.173], [6.662, 3.078, 16.325], [9.231, 2.02, 18.825], [10.231, 4.099, 17.853], [4.052, 8.243, 9.988], [7.409, 4.318, 17.627], [8.984, 9.786, 15.891], [1.022, 9.439, 19.266], [3.539, 8.416, 15.666], [0.85, 9.968, 14.84], [5.121, 6.912, 17.573], [6.354, 5.341, 15.495], [0.548, 7.451, 14.355], [4.633, 8.735, 16.994], [0.366, 0.546, 17.291]]}, "structure_after_r2SCAN": {"cell_angstrom": [10.5, 10.5, 30.0], "elements": "O O O O O O O O Si O Si O O O Si O Si O O Si O Si O O Si Si Si O O O Si O O O Si O Si O O O Si O O O O O O O O Si Si Si Si O Si O O O O Si O O Si O Si O Si O O O Si Si Hf O O Hf Hf O O O O Hf O O O O O Hf O Hf O O O O Hf O O Hf O Hf O Hf O O O O O O Hf O O O O Hf Hf Hf O Hf O O Hf O O O Hf O Hf O O O Hf Hf O O Hf O Hf O O O Hf O Hf O Ba O O O Nb O Nb Ba Nb O Ba O O O O O O O O Ba Nb O", "tags": "0010101011011011001010000001111001010101011010001010001011110011101010112121222212122121111211212112121222112222121121221121221221221121111212111111111111111111111111", "positions_angstrom": [[5.346, 7.885, 5.597], [6.791, 5.822, 5.998], [6.193, 8.198, 16.599], [0.037, 2.566, 6.813], [6.928, 1.227, 16.676], [3.437, 4.273, 8.232], [9.956, 4.5, 9.688], [1.665, 0.792, 5.845], [7.042, 6.022, 11.388], [0.014, 3.284, 11.956], [1.586, 2.216, 6.607], [7.401, 5.051, 10.125], [3.089, 2.021, 13.702], [2.336, 8.826, 7.343], [8.161, 0.926, 9.551], [1.625, 3.091, 10.023], [7.77, 0.373, 6.446], [4.191, 5.452, 5.973], [7.06, 5.258, 12.786], [1.474, 7.513, 7.82], [5.274, 2.469, 12.161], [8.383, 5.905, 6.267], [7.542, 0.557, 8.041], [5.347, 9.317, 7.793], [9.937, 8.491, 6.057], [5.214, 8.133, 8.908], [2.143, 9.734, 5.982], [0.437, 5.928, 11.603], [6.886, 1.684, 10.229], [8.1, 7.301, 11.357], [5.322, 9.837, 12.388], [5.153, 6.782, 7.993], [8.458, 3.424, 8.132], [6.163, 1.936, 19.232], [2.932, 2.97, 9.047], [4.863, 0.172, 11.052], [5.375, 6.476, 6.396], [9.584, 5.121, 13.627], [8.534, 5.994, 7.892], [5.483, 6.448, 11.229], [9.028, 3.075, 6.634], [6.858, 9.398, 12.169], [9.571, 1.803, 9.892], [8.937, 9.77, 6.147], [2.86, 6.556, 11.584], [9.098, 7.178, 5.52], [3.725, 9.862, 5.541], [1.899, 6.135, 7.04], [8.52, 9.985, 10.283], [8.52, 4.809, 9.003], [7.591, 8.775, 10.86], [2.922, 4.879, 6.801], [5.168, 9.394, 6.165], [10.449, 7.977, 7.512], [-0.433, 9.607, 16.385], [0.84, 8.941, 5.278], [6.609, 8.351, 9.665], [0.799, 0.347, 21.202], [4.4, 8.512, 12.524], [1.385, 7.154, 11.079], [6.382, 10.398, 5.732], [2.355, 1.893, 7.993], [4.189, 7.39, 11.368], [4.256, 2.382, 9.754], [0.373, 4.731, 12.71], [8.192, 1.866, 5.938], [5.34, 1.709, 10.744], [2.261, 3.598, 6.009], [1.458, 7.235, 9.428], [8.988, 4.465, 5.783], [0.011, 3.118, 10.322], [4.655, 1.86, 13.564], [3.276, 2.069, 24.428], [8.123, 3.385, 15.345], [1.987, 3.822, 24.798], [4.661, 7.11, 19.768], [0.61, 3.821, 23.329], [-0.512, 9.071, 23.032], [7.268, 5.564, 22.838], [7.262, 9.066, 22.837], [0.769, 5.885, 19.002], [3.272, 9.069, 24.429], [0.843, 1.885, 19.193], [4.741, 5.57, 23.031], [4.426, 7.319, 24.85], [5.417, 2.732, 14.686], [2.014, 9.069, 22.846], [5.114, 3.786, 19.213], [6.149, 5.71, 19.288], [6.778, 6.186, 17.219], [8.367, 6.322, 15.746], [7.232, 7.318, 24.79], [6.099, 3.798, 21.115], [8.438, 9.394, 18.835], [0.609, 7.322, 23.33], [3.279, 8.517, 18.858], [1.981, 0.319, 24.8], [2.042, 8.978, 20.718], [8.642, 7.413, 20.686], [3.278, 5.569, 24.426], [6.078, 0.299, 21.168], [5.861, 3.82, 23.324], [3.734, 2.354, 19.712], [9.673, 7.322, 24.854], [4.428, 3.82, 24.851], [1.984, 7.322, 24.802], [8.682, 0.283, 20.963], [1.225, 3.811, 21.169], [8.521, 9.069, 24.421], [2.018, 5.573, 22.845], [-0.51, 2.071, 23.032], [4.737, 9.071, 23.034], [3.659, 5.184, 19.778], [8.523, 2.07, 24.422], [4.822, 0.44, 19.519], [7.099, 9.83, 17.336], [4.424, 0.32, 24.853], [2.064, 1.967, 20.738], [7.231, 0.322, 24.786], [9.671, 0.32, 24.85], [10.004, 7.443, 18.968], [4.806, -0.168, 17.478], [7.234, 3.822, 24.799], [6.098, 7.319, 21.238], [5.854, 0.321, 23.321], [7.265, 2.078, 22.838], [7.45, 9.101, 20.715], [-0.507, 5.572, 23.037], [9.675, 3.818, 24.852], [4.685, 3.322, 17.244], [0.608, 0.321, 23.328], [8.522, 5.568, 24.424], [1.073, 8.492, 11.888], [5.138, 0.284, 13.667], [5.857, 7.321, 23.32], [0.745, 7.319, 21.191], [1.898, 5.66, 20.686], [3.235, 7.329, 21.111], [3.259, 0.111, 20.7], [2.016, 2.067, 22.847], [7.596, 5.642, 20.719], [4.738, 2.071, 23.033], [7.584, 2.14, 20.687], [8.458, 6.251, 18.419], [1.2, 0.441, 12.969], [-0.096, 8.119, 17.044], [5.917, 8.998, 19.298], [8.607, 3.952, 20.548], [-0.451, 0.455, 19.397], [1.585, 4.781, 13.728], [7.886, 5.035, 14.528], [3.556, 4.538, 15.169], [6.388, 2.919, 16.376], [8.721, 1.77, 19.016], [9.773, 3.821, 18.042], [4.016, 8.184, 9.95], [7.074, 4.069, 17.749], [8.48, 9.563, 16.014], [0.528, 9.173, 19.41], [3.108, 8.168, 15.733], [0.394, 9.805, 15.012], [4.658, 6.654, 17.64], [6.129, 5.148, 15.549], [0.66, 7.339, 14.55], [4.192, 8.486, 17.097], [-0.176, 0.296, 17.457]]}, "run_times": ["melt and quench of 2 cells with the learned potential PET-MAD, 64 runs (166 atoms): 2,887 to 5,037 s each on 4 vCPUs (AMD EPYC, Intel Xeon).", "r²SCAN relaxation, 128 runs (166 atoms): 111 to 1,310 s each on 16 vCPUs (AMD EPYC, Intel Xeon).", "HSE06 single point, 4 runs (166 atoms): 377 to 458 s each on 16 vCPUs (AMD EPYC)."]}